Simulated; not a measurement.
{"formula": "CaSiN2", "space_group": "P2_1/c", "property": "refractive index and optical absorption", "method": {"name": "r²SCAN by independent particles, moved to HSE06's gap, without excitons, local fields, phonons or spin–orbit coupling", "program": "dft", "known_error": "In our tests on 54 crystals with direct gaps over 1.2 eV, it missed the refractive index measured below the gap by 3% on average, while Abbe numbers were about a quarter too high, and absorption near the edge was often only half the measured."}, "notes": ["Coordinates of k are in the reciprocal axes of the conventional cell.", "The remaining notes are on the crystal's structure and ground state.", "The gap in r²SCAN is typically 20 to 30% too narrow, by our tests."], "values": {"refractive_index_at_long_wavelengths": 2.04, "electronic_permittivity": 4.18, "refractive_index_at_589_nm": 2.09, "refractive_index_at_589_nm_by_polarisation": {"at 5° from c": 2.08, "nearly perpendicular to the bc plane": 2.09, "along b": 2.1}, "birefringence_at_long_wavelengths": 0.022, "birefringence_at_589_nm": 0.023, "abbe_number": 34, "onset_of_direct_absorption_at_1_per_μm_eV": 5.38, "onset_above_band_gap_eV": 0.31, "onset_of_direct_absorption_at_10_per_μm_eV": 5.68, "direct_absorption_at_589_nm_per_μm": 0, "efficiency_of_an_ideal_solar_cell_0.5_μm_thick_by_direct_absorption_percent": 0.0}, "structure": {"cell": {"a": 5.621, "b": 7.232, "c": 5.327, "beta": 111.81}, "sites": [["Ca", "4e", 0.1575, 0.092, 0.3224], ["Si", "4e", 0.3984, 0.6414, 0.4043], ["N", "4e", 0.2745, 0.0804, 0.9309], ["N", "4e", 0.3044, 0.6856, 0.0649]], "relaxed_in": "r²SCAN", "starting_structure": "a calculated one from the Alexandria database"}, "ground_state": {"method": "r²SCAN", "program": "dft", "energy_above_hull_meV_per_atom": 25, "magnetic_order": "none"}, "notes_on_the_results": {"notes": ["Every transition is moved up by 0.88 eV, which makes the least direct gap 5.33 eV, as in HSE06. The band gap in HSE06 is 5.07 eV, and without phonons nothing is absorbed between the two.", "The transition across r²SCAN's least direct gap, at a point near k = (0.24, 0, 0.21), is weak: its Kane energy 2|p|²/m is 0.09 eV, as a mean over polarisations. The first transition at that point whose mean Kane energy is 1 eV or more lies 0.93 eV higher.", "Some polarisation reaches 1 per μm at 5.36 eV, and at 5.54 eV all of them do, a spread of 0.17 eV. The first polarisation lies along b and the last at 27° from a, 90° apart.", "Up to 12 eV, the mean ε₂, smoothed by 0.1 eV, has a peak of 6.2 at 7.7 eV.", "The onsets share the error of HSE06's gap. In our tests on crystals other than halides to which it gave 4 to 6 eV, HSE06 missed 14 measured band gaps by 0.4 eV on average, nearly always too narrow, and 28 edges of absorption by as much, either way.", "The remaining notes are on the crystal's structure and ground state.", "The crystal lies 25 meV per atom above another structure of this formula, one from our own calculations in space group P2_12_12_1.", "Another structure of this formula, a measured one (COD 4311197) in space group Pbca, lies 10 meV per atom below the crystal."]}, "run_times": {"this_property": ["HSE06 single point with band energies (16 atoms, 24 k-points, bands at 9 k-points): 13 s on 16 vCPUs (AMD EPYC).", "r²SCAN single point with independent-particle optics (16 atoms, 90 k-points, 114 bands, k·p interpolation between the k-points): 85 s on 4 vCPUs (AMD EPYC).", "r²SCAN single point with independent-particle optics (16 atoms, 90 k-points, 1 k-point for the optics, 47 empty bands): 16 s on 4 vCPUs (AMD EPYC).", "Together these used 10 vCPU-minutes."]}}